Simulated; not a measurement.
{"formula": "CH4LiN3", "space_group": "P2_1/c", "property": "large polarons", "method": {"name": "r²SCAN+rVV10, by Fröhlich's model and Feynman's solution of it, from the band masses, the Born charges and the vibrations at Γ, with the response to a field in r²SCAN", "program": "dft", "known_error": "In our tests on six simple semiconductors and halides, the electrons' coupling lay within 20% of the value that follows from measurements in five (listed by Devreese, arXiv:cond-mat/0004497) and was half of it in CuCl (whose measured phonon we took from memory), and holes, edges of d or f bands and compounds of Pb, Bi or Po weren't tested."}, "notes": ["Masses are in electron masses, at the polar phonons' energy from each band edge, and α is the Fröhlich coupling. The model leaves out short-range forces, which can trap a carrier whatever its α.", "Here k is in the reciprocal vectors of the cell that is given.", "The remaining notes are on the crystal's structure and ground state.", "The gap in r²SCAN+rVV10 is typically 20 to 30% too narrow, by our tests."], "values": {"electron_frohlich_coupling": 1.75, "electron_polaron_binding_meV": 150, "electron_polaron_mass_m_e": 1.3, "hole_frohlich_coupling": 4.87, "hole_polaron_binding_meV": null, "hole_polaron_mass_m_e": null, "mean_longitudinal_polar_phonon_meV": 84}, "structure": {"cell": {"a": 7.145, "b": 4.473, "c": 8.98, "beta": 102.9}, "sites": [["Li", "4e", 0.1498, 0.1202, 0.4806], ["C", "4e", 0.2502, 0.6297, 0.699], ["N", "4e", 0.1184, 0.6593, 0.1554], ["N", "4e", 0.3136, 0.0131, 0.0803], ["N", "4e", 0.3194, 0.5487, 0.8437], ["H", "4e", 0.0889, 0.565, 0.251], ["H", "4e", 0.3163, 0.631, 0.4912], ["H", "4e", 0.4244, 0.1075, 0.3493], ["H", "4e", 0.4389, 0.1284, 0.1151]], "relaxed_in": "r²SCAN+rVV10", "starting_structure": "a measured one from the Crystallography Open Database"}, "ground_state": {"method": "r²SCAN+rVV10", "program": "dft", "energy_above_hull_meV_per_atom": 10, "magnetic_order": "none"}, "notes_on_the_results": {"notes": ["ε∞ is 2.82 and ε₀ is 4.52, and 1/ε∞ − 1/ε₀, as a mean over directions, is 0.133. The longitudinal polar modes that screen most lie between 33 and 200 meV. One mean stands for them only roughly.", "Electrons, at Γ: the conductivity mass is 0.95, and α uses ⟨√m⟩² = 0.95. Summed over the polar modes, α is 1.75, and with a mean phonon of 84 meV the length √(ħ/2mω) is 6.9 Å. The polaron is bound by 150 meV, and its mass is 1.3.", "Holes, at a point near k = (0, 0.34, 0): the conductivity mass is 9.2, and α uses ⟨√m⟩² = 7.5. Summed over the polar modes, α is 4.87, and with a mean phonon of 84 meV the length √(ħ/2mω) is 2.5 Å. The polaron is bound by 441 meV, and its mass is 39. With the band's anisotropy, the coupling adds to the polaron's mass, to first order, as α = 5.44 would in a round band. By direction and band, the masses run from about 3.4 to 19 or more, so one mass stands for them only roughly. The polaron's binding and mass count as no value, and α is rough, since the length is too short for a model that treats the crystal as a continuum. Many carriers would lie further from the edge than the band was followed, so the conductivity mass and the polaron's mass are rough.", "Each band within 0.12 eV of an edge is calculated out to 0.4 Å⁻¹ from it, and interpolated smoothly between the calculated directions. The conductivity mass is from the carriers' mean squared speed in those bands, by Boltzmann's weights. Their kT is set to two fifths of the phonons' energy, so that a parabolic band's current would be carried at that energy.", "For the coupling and the range of masses, a band is taken as a parabola in each direction, which understates α and the polaron's mass where it flattens further out. Where it doesn't reach the phonons' energy, the parabola is fitted where it comes nearest to that, and is rough. In the coupling, a split-off band counts by its Boltzmann factor at 300 K, or is left out if it's over 0.04 eV away and flat in some direction. A polaron's mass is the conductivity mass times the factor that Feynman's whole solution gives for the ellipsoid that best fits its band."]}, "run_times": {"this_property": ["r²SCAN+rVV10 finite-difference Γ-point phonons with their ground state (36 atoms, 36 k-points): 2.4 min on 16 vCPUs (AMD EPYC).", "r²SCAN DFPT permittivity and Born charges with their ground state (36 atoms, 36 k-points, further k-points of its own for the field's response): 15 s on 16 vCPUs (AMD EPYC).", "r²SCAN+rVV10 single point with band energies, 3 runs (36 atoms, 36 k-points): from 5 s (bands at 1 k-point) to 10 s (bands at 197 k-points) on 16 vCPUs (AMD EPYC), summing to 24 s.", "Together these used 48 vCPU-minutes."]}}